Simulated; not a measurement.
{"formula": "Ca2IrGa6", "space_group": "C2/m", "property": "Bader charges", "method": {"name": "r²SCAN, with Bader's analysis of the density", "program": "our DFT code", "known_error": "In our tests on over 100 crystals, our DFT code's and VASP's mean charges of an element differed by 0.01 e in the median, and by about 0.3 e at most, in perchlorates, where our DFT code's match a calculation with all the electrons."}, "notes": ["A Bader charge is not an oxidation state: in a salt it's usually smaller, and in an alloy it also counts how the atoms share the space.", "Our own script averages the atoms' charges, and gives any maximum of the density on a bond between two like atoms of a non-metal or metalloid to those atoms.", "Electrons between the atoms, as in an electride, count as an atom's unless the density has a maximum there.", "The values leave out spin–orbit coupling."], "values": {"mean_charges_e": {"Ca": 1.36, "Ir": -1.42, "Ga": -0.22}, "mean_basin_volumes_Å3": {"Ca": 13.5, "Ir": 25.9, "Ga": 19.1}}, "structure": {"cell": {"a": 10.078, "b": 5.736, "c": 6.025, "beta": 105.99}, "sites": [["Ca", "4i", 0.352, 0, 0.1439], ["Ir", "2a", 0, 0, 0], ["Ga", "4i", 0.1193, 0, 0.6823], ["Ga", "8j", 0.131, 0.2719, 0.3313]], "relaxed_in": "r²SCAN", "starting_structure": "a calculated one from the Alexandria database"}, "ground_state": {"method": "r²SCAN", "program": "our DFT code", "energy_above_hull_meV_per_atom": 65, "magnetic_order": "none"}, "run_times": {"this_property": ["Our DFT code, r²SCAN single point with Bader charges (9 atoms, 540 k-points): 14 s on 16 vCPUs (AMD EPYC)."]}}